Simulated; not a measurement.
{"formula": "MgGaVO4", "space_group": "P4_1", "property": "Bader charges", "method": {"name": "r²SCAN+U (U = 1 eV on V), with Bader's analysis of the density", "program": "our DFT code", "known_error": "In our tests on over 100 crystals, our DFT code's and VASP's mean charges of an element differed by 0.01 e in the median, and by about 0.3 e at most, in perchlorates, where our DFT code's match a calculation with all the electrons."}, "notes": ["A Bader charge is not an oxidation state: in a salt it's usually smaller, and in an alloy it also counts how the atoms share the space.", "Our own script averages the atoms' charges, and gives any maximum of the density on a bond between two like atoms of a non-metal or metalloid to those atoms.", "The remaining notes are on the crystal's structure and ground state.", "In our tests on oxides, the gap in r²SCAN with a U missed measured ones by 0.5 eV on average, and was about as often too wide as too narrow.", "r²SCAN+U can choose the wrong magnetic order, or give one to a crystal that really has none.", "With a U, an order of the d orbitals can distort a crystal far more than it really does."], "caution": "The crystal's structure or ground state is in some doubt; see the notes after the results.", "structure": {"cell": {"a": 5.97, "c": 8.302}, "sites": [["Mg", "4a", 0.2467, 0.2479, 0], ["Ga", "4a", 0.0012, 0.7533, 0.1239], ["V", "4a", 0.2525, 0.5005, 0.3765], ["O", "4a", 0.0207, 0.2431, 0.3871], ["O", "4a", 0.0246, 0.7503, 0.3639], ["O", "4a", 0.2374, 0.4808, 0.6152], ["O", "4a", 0.2521, 0.5248, 0.1318]], "relaxed_in": "r²SCAN+U (U = 1 eV on V)", "starting_structure": "a calculated one from the Open Quantum Materials Database"}, "values": {"mean_charges_e": {"Mg": 1.75, "Ga": 1.98, "V": 1.94, "O": -1.42}, "mean_basin_volumes_Å3": {"Mg": 5.3, "Ga": 6.9, "V": 7.9, "O": 13.5}}, "ground_state": {"method": "r²SCAN+U", "program": "our DFT code", "energy_above_hull_meV_per_atom": 33, "magnetic_order": "antiferromagnetic"}, "notes_on_the_results": {"notes": ["The remaining notes are on the crystal's structure and ground state.", "The crystal's relaxation began in space group P4_122 with 28 atoms in the primitive cell, and didn't keep that symmetry.", "The crystal lies 33 meV per atom above another structure of this formula, one from OQMD in space group P4_122."]}, "run_times": {"this_property": ["Our DFT code, r²SCAN+U single point with Bader charges (56 atoms, 96 k-points, spin-polarised): 2.6 min on 16 vCPUs (AMD EPYC)."]}}